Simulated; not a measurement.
{"material": "amorphous Al₁O₀.₆N₀.₆ on monolayer WSe₂", "family": "amorphous insulators on monolayer channels", "design": {"channel": "WSe2", "host": "Al", "guest": null, "share": 0.3, "nitrogen": 0.5}, "what": "one periodic stack of amorphous Al₁O₀.₆N₀.₆ and monolayer WSe₂, with two interfaces", "formula": "Al74W12H8N46O46Se24", "method": "A stack is periodic, with one perfect trigonal prismatic sheet of 12 formula units between the two faces of a film of the insulator. The film was melted and quenched alone by the learned potential PET-MAD, with every mass set to 25 u, and four hydrogens on each face, which extra anions balance (two H₂O in an oxide). Restraints kept it within 21 Å, the anions apart, and each hydrogen on an anion near its face. That potential, with D3's dispersion, laid the sheet on the film and set the stack's height. Then r²SCAN+rVV10 relaxed its atoms for up to about eight steps at Γ, and r²SCAN at one other k-point lined up the sheet and the film's middle by the potentials at their atoms. The insulator's edges are medians over 6 cells of the glass alone, which PET-MAD quenched and r²SCAN relaxed. They are from PBE0 with 1/ε∞ of exact exchange, in one snapshot of PET-MAD's zero-point and 300 K vibrations. The sheet is cut from the 2H crystal, as r²SCAN+rVV10 relaxes that. Its edges are the free sheet's in HSE06, each moved as spin–orbit coupling moves r²SCAN's. The code is our DFT code, but for the crystal, the spin–orbit shifts and the glass's ε∞, which are VASP's.", "check_against_measurements": {"summary": "This method failed its check, against 20 barriers for holes by photoemission on MoS₂ and WS₂ of one or more layers. A change of insulator was 1.31 eV off (root mean square), where 0.5 was allowed and predicting no change gives 1.28. The values were 1.0 eV off, and the worst, one each of TiO₂ and ZnO, 2.5 eV. Three changes of channel on silica were 0.95 eV off, against 0.57. Six conduction edges by internal photoemission were from 0.4 eV too low to 1.4 eV too high. These figures are from before hydrogen was tethered to the anions in the melt. The channel's gap, which the barrier for electrons subtracts, is unchecked, as are the density, the permittivity and the bonds.", "properties": {}}, "caveats": ["The barriers rest on the dipoles of the film's faces, which the potential and the assumed amount of hydrogen set, and the standard errors leave that out. The potential feels no long-range field, and nothing keeps a film unpolarised. So a stack's barriers are for the film's middle, between faces whose own can differ by 2 eV. An insulator that is grown on a sheet may meet it quite differently, and its screening of the sheet's gap isn't included.", "A stack has a gap if r²SCAN gives it over 0.3 eV at its one k-point. The others are averaged in, and the mean is unsound if they are the majority.", "By our own rule, a cell is partly crystallised if its cations' strongest Bragg peak is over half a perfect crystal's. Glassy ones have 0.15 to 0.4 of it, and some lie between.", "The hybrid's gaps of these glasses can miss those of real films by about 2 eV either way. Silica's is 9.9 eV against a measured 8.9 (Afanas'ev and Stesmans, 2000).", "The quick quench leaves defects in some films, such as molecules of water, or silicon with under four anions."], "this_stack": {"electron_barrier_ev": 1.794, "hole_barrier_ev": 1.142, "r2scan_gap_at_one_k_point_ev": 1.441}, "mean_of_all_stacks": {"electron_barrier_ev": 1.141, "hole_barrier_ev": 1.794, "percent_with_a_gap": 100.0}, "partly_crystallised": false, "strongest_bragg_peak_of_the_cations": 0.204, "closest_pair_across_without_hydrogen": {"atoms": "Se–N", "angstrom": 3.25}, "hydrogens_on_no_anion": 0, "oxygens_with_two_or_more_hydrogens": 0, "quench_ps": 14.7, "structure_from_learned_potential": {"lattice_angstrom": [[11.424, 0.0, 0.0], [-5.712, 9.894, 0.0], [0.0, 0.0, 26.265]], "sites_fractional": [["W", 0.189, 0.7127, 0.0623], ["Se", 0.8578, 0.3792, 0.0002], ["Se", 0.8562, 0.3803, 0.1266], ["W", 0.3549, 0.0451, 0.0627], ["Se", 0.0221, 0.7131, 0.9984], ["Se", 0.0228, 0.7127, 0.1261], ["W", 0.1906, 0.2131, 0.0637], ["Se", 0.8561, 0.881, 0.9999], ["Se", 0.8571, 0.879, 0.1264], ["W", 0.3556, 0.5451, 0.0637], ["Se", 0.0246, 0.2133, 0.0006], ["Se", 0.0239, 0.213, 0.1274], ["W", 0.5219, 0.8796, 0.0634], ["Se", 0.1896, 0.5443, 0.9999], ["Se", 0.1895, 0.5475, 0.1266], ["W", 0.5221, 0.3801, 0.0629], ["Se", 0.1895, 0.0469, 0.9992], ["Se", 0.1892, 0.0445, 0.1265], ["W", 0.6901, 0.7129, 0.0633], ["Se", 0.3558, 0.3794, 0.9998], ["Se", 0.3568, 0.3798, 0.1271], ["W", 0.8584, 0.0472, 0.0635], ["Se", 0.5216, 0.7124, 0.0007], ["Se", 0.5232, 0.7132, 0.1267], ["W", 0.6896, 0.214, 0.0634], ["Se", 0.3567, 0.8796, 0.9992], ["Se", 0.355, 0.8792, 0.126], ["W", 0.8568, 0.5466, 0.0627], ["Se", 0.5216, 0.2126, 0.9999], ["Se", 0.521, 0.2134, 0.1253], ["W", 0.023, 0.8793, 0.0626], ["Se", 0.6892, 0.545, 0.9998], ["Se", 0.69, 0.5459, 0.1262], ["W", 0.0237, 0.3792, 0.0638], ["Se", 0.6908, 0.0478, 0.0012], ["Se", 0.6903, 0.046, 0.1259], ["O", 0.9785, 0.1858, 0.3813], ["O", 0.7429, 0.9775, 0.4555], ["O", 0.2867, 0.6519, 0.6028], ["Al", 0.1565, 0.8, 0.2879], ["N", 0.944, 0.931, 0.3688], ["N", 0.5224, 0.1756, 0.5068], ["O", 0.2472, 0.6802, 0.413], ["N", 0.5616, 0.3567, 0.5857], ["O", 0.4737, 0.9587, 0.4374], ["N", 0.685, 0.1631, 0.6183], ["Al", 0.1257, 0.992, 0.3504], ["O", 0.6815, 0.8075, 0.7209], ["Al", 0.7779, 0.9211, 0.8842], ["O", 0.8478, 0.3364, 0.714], ["N", 0.8099, 0.9241, 0.8154], ["N", 0.4276, 0.8927, 0.6504], ["N", 0.8263, 0.6015, 0.5388], ["Al", 0.1442, 0.4979, 0.5828], ["Al", 0.6345, 0.8557, 0.5074], ["Al", 0.6182, 0.7843, 0.3155], ["O", 0.4489, 0.1951, 0.2908], ["N", 0.0539, 0.8906, 0.5346], ["N", 0.4099, 0.6517, 0.7062], ["O", 0.6238, 0.6012, 0.6175], ["O", 0.1002, 0.1091, 0.5923], ["Al", 0.1238, 0.0894, 0.523], ["O", 0.209, 0.4177, 0.6291], ["O", 0.2126, 0.3016, 0.8906], ["Al", 0.2553, 0.9782, 0.8029], ["O", 0.4991, 0.4383, 0.3303], ["Al", 0.6247, 0.9961, 0.3987], ["N", 0.5123, 0.4796, 0.5039], ["Al", 0.7135, 0.2344, 0.7591], ["N", 0.2103, 0.4422, 0.3357], ["Al", 0.3343, 0.7024, 0.4739], ["O", 0.5234, 0.6919, 0.8055], ["N", 0.6937, 0.9068, 0.6376], ["O", 0.0366, 0.4008, 0.8665], ["Al", 0.0963, 0.4251, 0.4851], ["Al", 0.8958, 0.7878, 0.3226], ["O", 0.4301, 0.1075, 0.6888], ["Al", 0.7306, 0.7795, 0.6088], ["Al", 0.4477, 0.2946, 0.5279], ["O", 0.5108, 0.3817, 0.7012], ["N", 0.9969, 0.4882, 0.6163], ["Al", 0.547, 0.8097, 0.6822], ["Al", 0.884, 0.1327, 0.4834], ["Al", 0.8568, 0.5047, 0.5922], ["N", 0.751, 0.4439, 0.2807], ["N", 0.5467, 0.9239, 0.5452], ["N", 0.8421, 0.6217, 0.3519], ["O", 0.581, 0.2599, 0.7798], ["O", 0.1736, 0.3562, 0.4436], ["N", 0.8764, 0.1063, 0.8982], ["O", 0.0537, 0.5589, 0.5038], ["N", 0.0506, 0.1561, 0.8071], ["N", 0.6836, 0.7136, 0.8904], ["O", 0.0139, 0.0921, 0.472], ["Al", 0.9889, 0.9625, 0.8032], ["Al", 0.867, 0.379, 0.8539], ["Al", 0.5665, 0.6133, 0.4565], ["Al", 0.8901, 0.0451, 0.3407], ["N", 0.6018, 0.9114, 0.8852], ["Al", 0.3064, 0.9287, 0.6856], ["Al", 0.8161, 0.183, 0.6801], ["N", 0.5902, 0.1339, 0.2331], ["N", 0.293, 0.8204, 0.5167], ["O", 0.4288, 0.5058, 0.4158], ["Al", 0.692, 0.0187, 0.5884], ["Al", 0.6912, 0.5624, 0.8545], ["N", 0.8922, 0.8337, 0.6412], ["O", 0.8278, 0.1161, 0.5453], ["O", 0.7132, 0.7078, 0.2987], ["N", 0.2245, 0.1714, 0.3668], ["Al", 0.6366, 0.5399, 0.5551], ["Al", 0.0377, 0.7113, 0.8739], ["O", 0.0597, 0.3462, 0.5459], ["Al", 0.6251, 0.2823, 0.2652], ["Al", 0.1234, 0.1972, 0.4175], ["N", 0.9451, 0.1701, 0.2847], ["O", 0.5084, 0.7368, 0.4658], ["O", 0.5027, 0.9803, 0.3443], ["N", 0.2795, 0.2352, 0.5028], ["Al", 0.2708, 0.5704, 0.6647], ["Al", 0.2021, 0.2469, 0.7671], ["Al", 0.3878, 0.5068, 0.351], ["N", 0.7119, 0.9248, 0.3601], ["Al", 0.9849, 0.7937, 0.6917], ["N", 0.9857, 0.6532, 0.7309], ["O", 0.9432, 0.2186, 0.6342], ["Al", 0.7983, 0.8763, 0.4133], ["Al", 0.4561, 0.9884, 0.5036], ["O", 0.1558, 0.2069, 0.6965], ["Al", 0.5225, 0.7222, 0.8714], ["N", 0.979, 0.9208, 0.7348], ["Al", 0.4016, 0.2561, 0.3483], ["Al", 0.8375, 0.9279, 0.6914], ["Al", 0.0523, 0.9319, 0.6048], ["Al", 0.9131, 0.675, 0.7899], ["Al", 0.4439, 0.8466, 0.2982], ["Al", 0.421, 0.0485, 0.2551], ["Al", 0.5511, 0.0725, 0.6638], ["Al", 0.8649, 0.7686, 0.5124], ["O", 0.6516, 0.095, 0.7172], ["N", 0.6913, 0.2593, 0.8861], ["N", 0.0603, 0.8818, 0.2914], ["Al", 0.6073, 0.2545, 0.4444], ["Al", 0.1086, 0.7643, 0.5055], ["Al", 0.6092, 0.4517, 0.6488], ["O", 0.9297, 0.2991, 0.4595], ["O", 0.2638, 0.8636, 0.7508], ["Al", 0.1956, 0.562, 0.8628], ["N", 0.5252, 0.4073, 0.8612], ["Al", 0.2402, 0.6101, 0.3484], ["Al", 0.4055, 0.0152, 0.3879], ["N", 0.3224, 0.8722, 0.2628], ["Al", 0.3713, 0.5891, 0.7698], ["N", 0.4329, 0.6921, 0.33], ["Al", 0.148, 0.0479, 0.7082], ["N", 0.0104, 0.7184, 0.4449], ["Al", 0.5308, 0.2465, 0.848], ["O", 0.7877, 0.502, 0.6531], ["Al", 0.91, 0.5211, 0.3222], ["Al", 0.1637, 0.6796, 0.7497], ["O", 0.1664, 0.6843, 0.889], ["O", 0.1365, 0.5615, 0.7018], ["O", 0.2353, 0.6163, 0.7971], ["O", 0.7471, 0.6505, 0.7934], ["Al", 0.6365, 0.2514, 0.5673], ["O", 0.476, 0.1954, 0.3952], ["O", 0.9225, 0.3804, 0.3495], ["N", 0.7299, 0.7918, 0.5396], ["Al", 0.8705, 0.4891, 0.4985], ["Al", 0.3837, 0.8198, 0.5836], ["Al", 0.1293, 0.7377, 0.3962], ["O", 0.5963, 0.8757, 0.2621], ["N", 0.7704, 0.4284, 0.4371], ["O", 0.8693, 0.0874, 0.719], ["O", 0.6937, 0.1727, 0.4109], ["O", 0.3584, 0.574, 0.88], ["Al", 0.8361, 0.6193, 0.4203], ["Al", 0.8447, 0.3273, 0.41], ["Al", 0.0387, 0.3184, 0.3351], ["N", 0.8759, 0.5572, 0.8499], ["N", 0.7511, 0.714, 0.4425], ["N", 0.8056, 0.3579, 0.546], ["N", 0.0585, 0.8459, 0.8278], ["Al", 0.951, 0.5011, 0.6844], ["O", 0.275, 0.5412, 0.5031], ["N", 0.3879, 0.0686, 0.8499], ["O", 0.3125, 0.4154, 0.7908], ["Al", 0.6808, 0.5366, 0.3148], ["Al", 0.7255, 0.1138, 0.8736], ["Al", 0.1089, 0.2415, 0.6354], ["Al", 0.0456, 0.2345, 0.8712], ["N", 0.2739, 0.1272, 0.7617], ["N", 0.1552, 0.9256, 0.6606], ["Al", 0.3291, 0.4116, 0.479], ["Al", 0.6917, 0.7682, 0.7827], ["Al", 0.8748, 0.1035, 0.7867], ["O", 0.2296, 0.9181, 0.3784], ["Al", 0.363, 0.4112, 0.8607], ["Al", 0.899, 0.2881, 0.5793], ["N", 0.8035, 0.2106, 0.8115], ["N", 0.1035, 0.6514, 0.3289], ["Al", 0.4506, 0.2332, 0.7336], ["H", 0.6367, 0.1099, 0.2059], ["H", 0.0079, 0.1648, 0.2585], ["H", 0.8676, 0.1664, 0.2642], ["H", 0.5772, 0.8371, 0.2282], ["H", 0.6728, 0.6856, 0.9278], ["H", 0.679, 0.2851, 0.922], ["H", 0.3882, 0.0149, 0.8806], ["H", 0.5633, 0.916, 0.9198]]}, "structure_after_r2scan": {"lattice_angstrom": [[11.424, 0.0, 0.0], [-5.712, 9.894, 0.0], [0.0, 0.0, 26.265]], "sites_fractional": [["W", 0.2084, 0.7458, 0.0669], ["Se", 0.8755, 0.4129, 0.0038], ["Se", 0.8746, 0.4121, 0.1314], ["W", 0.3737, 0.0783, 0.0671], ["Se", 0.0406, 0.7454, 0.0033], ["Se", 0.0423, 0.7465, 0.1309], ["W", 0.2082, 0.246, 0.0672], ["Se", 0.8744, 0.9122, 0.003], ["Se", 0.8752, 0.913, 0.1308], ["W", 0.3725, 0.5769, 0.0679], ["Se", 0.042, 0.2461, 0.0031], ["Se", 0.0411, 0.2448, 0.1309], ["W", 0.5403, 0.9133, 0.067], ["Se", 0.2077, 0.5777, 0.0038], ["Se", 0.2071, 0.5793, 0.1313], ["W", 0.5401, 0.4132, 0.0675], ["Se", 0.2077, 0.0795, 0.0031], ["Se", 0.2076, 0.0786, 0.1309], ["W", 0.709, 0.746, 0.0674], ["Se", 0.374, 0.4125, 0.0033], ["Se", 0.3736, 0.4114, 0.1316], ["W", 0.876, 0.0792, 0.0664], ["Se", 0.539, 0.7439, 0.0047], ["Se", 0.5412, 0.7462, 0.1306], ["W", 0.7077, 0.2467, 0.0674], ["Se", 0.374, 0.9125, 0.0028], ["Se", 0.3746, 0.9126, 0.1307], ["W", 0.8753, 0.5791, 0.0678], ["Se", 0.5395, 0.2462, 0.0041], ["Se", 0.5402, 0.2468, 0.1306], ["W", 0.0411, 0.9125, 0.0671], ["Se", 0.7085, 0.5776, 0.0044], ["Se", 0.7082, 0.5794, 0.1312], ["W", 0.0413, 0.4118, 0.0675], ["Se", 0.7086, 0.0807, 0.0037], ["Se", 0.7098, 0.079, 0.1294], ["O", 0.9724, 0.1793, 0.3792], ["O", 0.7394, 0.9727, 0.4559], ["O", 0.284, 0.644, 0.602], ["Al", 0.1511, 0.7918, 0.282], ["N", 0.9374, 0.9255, 0.3662], ["N", 0.518, 0.167, 0.5048], ["O", 0.2409, 0.6734, 0.411], ["N", 0.5546, 0.3466, 0.5844], ["O", 0.4716, 0.9504, 0.4331], ["N", 0.682, 0.1562, 0.6178], ["Al", 0.1208, 0.9852, 0.3482], ["O", 0.6787, 0.8023, 0.721], ["Al", 0.7779, 0.9174, 0.884], ["O", 0.8447, 0.3285, 0.7136], ["N", 0.809, 0.9199, 0.8153], ["N", 0.4233, 0.8857, 0.6491], ["N", 0.8206, 0.5923, 0.5374], ["Al", 0.1412, 0.4893, 0.5829], ["Al", 0.6289, 0.8461, 0.5073], ["Al", 0.6097, 0.7782, 0.3161], ["O", 0.4495, 0.1935, 0.2894], ["N", 0.0495, 0.8831, 0.5333], ["N", 0.4066, 0.6457, 0.7064], ["O", 0.6196, 0.5925, 0.6159], ["O", 0.0959, 0.1019, 0.5912], ["Al", 0.1192, 0.0806, 0.5217], ["O", 0.2059, 0.41, 0.6288], ["O", 0.2125, 0.2965, 0.8916], ["Al", 0.255, 0.9733, 0.8026], ["O", 0.493, 0.4324, 0.3286], ["Al", 0.6329, 0.9919, 0.4052], ["N", 0.5069, 0.4706, 0.5023], ["Al", 0.7113, 0.227, 0.7592], ["N", 0.2019, 0.4332, 0.3334], ["Al", 0.3288, 0.6935, 0.4718], ["O", 0.5216, 0.6895, 0.806], ["N", 0.6889, 0.8987, 0.637], ["O", 0.0358, 0.3958, 0.8666], ["Al", 0.0915, 0.4193, 0.4839], ["Al", 0.8898, 0.7811, 0.3208], ["O", 0.4282, 0.1008, 0.6887], ["Al", 0.7261, 0.7712, 0.6084], ["Al", 0.4419, 0.2854, 0.5263], ["O", 0.5064, 0.3738, 0.7003], ["N", 0.9925, 0.4796, 0.6153], ["Al", 0.5439, 0.8029, 0.6822], ["Al", 0.8837, 0.1288, 0.4841], ["Al", 0.8528, 0.4969, 0.5911], ["N", 0.7466, 0.4451, 0.2757], ["N", 0.542, 0.917, 0.5438], ["N", 0.8348, 0.6141, 0.35], ["O", 0.5798, 0.2545, 0.7797], ["O", 0.1674, 0.3475, 0.4427], ["N", 0.8769, 0.101, 0.8996], ["O", 0.0465, 0.5517, 0.5002], ["N", 0.0495, 0.1506, 0.8072], ["N", 0.6833, 0.7113, 0.8914], ["O", 0.0083, 0.0831, 0.4702], ["Al", 0.9874, 0.9568, 0.8029], ["Al", 0.8666, 0.3742, 0.8537], ["Al", 0.5607, 0.6048, 0.4549], ["Al", 0.8811, 0.0384, 0.3391], ["N", 0.6013, 0.9096, 0.8859], ["Al", 0.303, 0.9225, 0.6848], ["Al", 0.8129, 0.175, 0.6796], ["N", 0.5974, 0.1293, 0.2368], ["N", 0.289, 0.813, 0.5144], ["O", 0.4222, 0.4989, 0.4143], ["Al", 0.6877, 0.0112, 0.5878], ["Al", 0.6896, 0.5583, 0.8548], ["N", 0.8882, 0.8257, 0.6406], ["O", 0.8247, 0.1098, 0.5455], ["O", 0.7066, 0.7044, 0.2982], ["N", 0.219, 0.1651, 0.3643], ["Al", 0.6312, 0.5294, 0.5539], ["Al", 0.0375, 0.7052, 0.8716], ["O", 0.0551, 0.3402, 0.5448], ["Al", 0.6206, 0.2823, 0.26], ["Al", 0.1183, 0.1903, 0.4152], ["N", 0.9327, 0.1618, 0.2824], ["O", 0.505, 0.7308, 0.4643], ["O", 0.4772, 0.974, 0.3317], ["N", 0.2744, 0.2257, 0.5009], ["Al", 0.2676, 0.5626, 0.6648], ["Al", 0.2012, 0.2418, 0.7673], ["Al", 0.3791, 0.497, 0.3495], ["N", 0.7033, 0.9189, 0.3605], ["Al", 0.9824, 0.7876, 0.691], ["N", 0.9827, 0.6462, 0.73], ["O", 0.9405, 0.2117, 0.6338], ["Al", 0.7965, 0.8695, 0.4123], ["Al", 0.4508, 0.9795, 0.5011], ["O", 0.1529, 0.2003, 0.6963], ["Al", 0.5212, 0.7201, 0.8719], ["N", 0.9759, 0.9139, 0.7345], ["Al", 0.3974, 0.2495, 0.346], ["Al", 0.835, 0.9206, 0.6912], ["Al", 0.0479, 0.9244, 0.6041], ["Al", 0.9102, 0.6696, 0.7889], ["Al", 0.4231, 0.8182, 0.2915], ["Al", 0.4393, 0.0357, 0.2701], ["Al", 0.5481, 0.0651, 0.6635], ["Al", 0.86, 0.7611, 0.5124], ["O", 0.6485, 0.0877, 0.7169], ["N", 0.6924, 0.2561, 0.8868], ["N", 0.0547, 0.8728, 0.2903], ["Al", 0.602, 0.2485, 0.4425], ["Al", 0.1036, 0.756, 0.5028], ["Al", 0.6045, 0.4427, 0.6476], ["O", 0.9243, 0.2914, 0.4583], ["O", 0.261, 0.8571, 0.75], ["Al", 0.194, 0.5572, 0.8635], ["N", 0.5244, 0.4027, 0.8619], ["Al", 0.2295, 0.599, 0.3475], ["Al", 0.4026, 0.0083, 0.3846], ["N", 0.315, 0.8601, 0.2551], ["Al", 0.3693, 0.5846, 0.7705], ["N", 0.4234, 0.6806, 0.3288], ["Al", 0.1451, 0.0415, 0.708], ["N", 0.0076, 0.7162, 0.4419], ["Al", 0.5305, 0.2423, 0.8483], ["O", 0.7826, 0.4919, 0.6519], ["Al", 0.9028, 0.515, 0.3189], ["Al", 0.1613, 0.6729, 0.7489], ["O", 0.162, 0.6767, 0.8914], ["O", 0.132, 0.5522, 0.7016], ["O", 0.2324, 0.6115, 0.7975], ["O", 0.7448, 0.6462, 0.7937], ["Al", 0.6312, 0.2425, 0.5662], ["O", 0.4717, 0.1882, 0.3932], ["O", 0.9148, 0.374, 0.3471], ["N", 0.7265, 0.7862, 0.5393], ["Al", 0.8627, 0.4782, 0.4973], ["Al", 0.379, 0.8124, 0.5824], ["Al", 0.1248, 0.7342, 0.3927], ["O", 0.5848, 0.8598, 0.2603], ["N", 0.7654, 0.4213, 0.4354], ["O", 0.8664, 0.0805, 0.7187], ["O", 0.689, 0.1662, 0.4089], ["O", 0.3577, 0.571, 0.881], ["Al", 0.8329, 0.6135, 0.4186], ["Al", 0.8408, 0.321, 0.4083], ["Al", 0.0299, 0.3101, 0.3323], ["N", 0.8749, 0.5521, 0.849], ["N", 0.746, 0.7067, 0.4415], ["N", 0.8005, 0.3493, 0.5453], ["N", 0.0574, 0.8403, 0.8269], ["Al", 0.9466, 0.4932, 0.6837], ["O", 0.2708, 0.5339, 0.5015], ["N", 0.3875, 0.0639, 0.85], ["O", 0.3115, 0.4106, 0.7916], ["Al", 0.6745, 0.5323, 0.3121], ["Al", 0.7258, 0.11, 0.8745], ["Al", 0.1056, 0.2332, 0.6351], ["Al", 0.0453, 0.2285, 0.8716], ["N", 0.2715, 0.1211, 0.7616], ["N", 0.1523, 0.9199, 0.6597], ["Al", 0.3234, 0.4028, 0.4776], ["Al", 0.6896, 0.764, 0.7828], ["Al", 0.874, 0.0986, 0.7863], ["O", 0.2259, 0.9143, 0.3772], ["Al", 0.3625, 0.4067, 0.8616], ["Al", 0.8948, 0.2819, 0.5796], ["N", 0.802, 0.2043, 0.8118], ["N", 0.0978, 0.6453, 0.326], ["Al", 0.4485, 0.2266, 0.7335], ["H", 0.648, 0.0977, 0.2151], ["H", 0.9931, 0.1543, 0.2556], ["H", 0.8541, 0.1595, 0.2631], ["H", 0.5793, 0.8232, 0.2266], ["H", 0.6718, 0.6842, 0.9289], ["H", 0.6805, 0.2824, 0.9227], ["H", 0.3893, 0.0093, 0.8803], ["H", 0.5641, 0.9147, 0.9208]]}, "definitions": "The barrier for holes is the channel's valence edge less the insulator's, and that for electrons is the insulator's conduction edge less the channel's. By our own rule, the glass's valence edge passes over one filled level for every 20 anions, which in oxides usually puts it 0.2 to 0.7 eV under the highest, and with nitrogen can put it further. Its conduction edge passes over up to as many empty levels that are spread over fewer than ten atoms.", "run_times": ["r²SCAN and HSE06 on the channel in our DFT code, 2 runs (3 to 12 atoms): 24 to 45 s each on 16 vCPUs (AMD EPYC, Intel Xeon).", "melt, quench and vibrations of the glass with PET-MAD, 6 runs (132 atoms): 2,852 to 2,933 s each on 4 vCPUs (AMD EPYC).", "r²SCAN relaxation of the glass in our DFT code, 6 runs (132 atoms): 133 to 817 s each on 16 vCPUs (AMD EPYC, Intel Xeon).", "levels of the glass in our DFT code, once with HSE06 and twice with dielectric-dependent PBE0, 6 runs (132 atoms): 118 to 254 s each on 16 vCPUs (AMD EPYC, Intel Xeon).", "melt and quench of the film with PET-MAD, 16 runs (174 atoms): 2,752 to 4,100 s each on 4 vCPUs (AMD EPYC).", "relaxation of the sheet on the film with PET-MAD and D3, 16 runs (210 atoms): 309 to 1,472 s each on 4 vCPUs (AMD EPYC, Intel Xeon).", "r²SCAN+rVV10 relaxation of the stack in our DFT code, 16 runs (210 atoms): 64 to 132 s each on 16 vCPUs (AMD EPYC, Intel Xeon)."]}